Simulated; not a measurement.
{"step": "CH2NH2* → CH2* + NH2*", "face": "δ-Ni₂Si(100)", "about": "Part of a network of reactions for the thermal atomic layer deposition of Ni2Si on itself. The slab was cut from the crystal at rev-vdW-DF2's lattice (a = 5.016, b = 3.715, c = 7.040 Å), and is 6.9 Å thick, with its lowest 44% of atoms held and Ni outermost. In rev-vdW-DF2 it had the lowest surface energy, by only 1 to 3%, of 57 endings of 9 low-index faces that aren't polar, each in its smallest cell, at chemical potentials midway between those of the film's equilibria with its two neighbouring solids. In rev-vdW-DF2's tests of this slab with Cl, CO and an adatom, a finer k-mesh than the energies' moved an energy of adsorption by up to 0.007 eV (0.5%), a wider cell (where the site was the same) by 0.009 eV (0.7%), and more held layers by 0.07 eV (5.0%), where the percentages are of those energies' mean size. The film is taken to be this form of the crystal, though it may grow in another, or be amorphous.", "method": "Plane-wave PAW DFT in our DFT code. rev-vdW-DF2 made the structures and vibrations, from starts that learned potentials proposed, and r²SCAN+rVV10, optB88-vdW and RPBE are single points on those structures. optB88-vdW is close kin to rev-vdW-DF2, so their agreement shows little, and RPBE has no dispersion, so it binds large fragments too weakly. A star marks what is adsorbed. Each fragment is alone in its cell on a clean face, where a film that grows is crowded and rough. Energies are electronic, with no zero-point energy unless they say so. The slab is Ni48Si24, with its lowest 32 atoms held, in a cell of 1.05 nm² by 22.5 Å, with a dipole correction. Its k-mesh is 2×2 shifted for structures and 3×3 for energies, which are extrapolated from a Gaussian smearing of 0.2 eV. Each energy had a search for lower electronic states. rev-vdW-DF2's also tested for a magnet, and the other methods have spin only where it found one. Wavenumbers are with the slab held still, so by the reduced mass the stretch of a bond to one of its atoms is too low, by up to about half where that atom is much the lighter. Reactants and products are each at their lowest found, and apart, from runs that aren't among those timed here. Atoms count as bonded within 1.22 times the sum of their covalent radii plus 0.1 Å, and hollows of different stacking aren't told apart.", "search": "The learned potential PET-MAD began 18 scans and 40 guesses with the bonds half made, and refined the lowest, which it also tried at 24 other places. Another learned potential climbed from 32 copies of the lowest tops. DFT tried 4 of the lowest paths, and a lower one may exist. Moves between sites and conformers are taken to be faster than the step. One calculator jumped between all these structures, which is the likely cause of any warning on its trajectory's energy.", "known_errors": ["Against 15 barriers of small molecules on Ru, Rh, Ir and NiAl, derived from measurements (three are those of functionals that match molecular beams, one of them RPBE), the mean absolute error was 0.41 eV (46% of the mean size) in rev-vdW-DF2, 0.50 (55%) in r²SCAN+rVV10, 0.35 (39%) in optB88-vdW and 0.16 (18%) in RPBE. On average rev-vdW-DF2 put the 7 from the gas 0.56 eV (77%) too low, the 5 splittings on the surface 0.29 eV (31%) too low and the 3 recombinations 0.28 eV (22%) too high. In rev-vdW-DF2, 29 differences between them of over 0.2 eV (0.87 on average) were 58% off, and 86% had the right sign. So rev-vdW-DF2 missed our pass mark (0.2 eV and 25%, with differences under 50% off and 85% right in sign). RPBE met it. Trends between faces are barely tested. No measured case had a halogen, a precursor or a large ligand, or was on Mo or a silicide.", "A random 162 steps were searched again on PET-MAD alone, about three times as hard and from another seed. In rev-vdW-DF2 its top was over 0.1 eV lower (about 14% of a typical barrier) in 24, and that much higher in 11. Only 10 of the lower ones were converged saddles that lead to the products, and those were at most 0.5 eV lower.", "As a test of the program alone, VASP made r²SCAN+rVV10 single points on the same structures for 1099 steps of smaller fragments without spin. Its barriers differed from our DFT code's by a mean 0.004 eV (0.6% of their mean size), and by at most 0.03."], "outcome": "The top is a saddle that was converged on DFT's forces, with a negative curvature along its mode. DFT relaxations from its two sides gave the structures before and after it. Those could stop at 0.05 eV/Å, so either may be a shelf and no true minimum.", "top_above_the_reactants_eV": {"rev-vdW-DF2": 1.17, "r²SCAN+rVV10": 1.22, "optB88-vdW": 1.17, "RPBE": 1.13, "range": "0.09 eV, 8% of their mean size (0.05 eV without RPBE)"}, "reaction_energy_eV": {"rev-vdW-DF2": -0.22, "r²SCAN+rVV10": -0.34, "optB88-vdW": -0.23, "RPBE": -0.17, "range": "0.17 eV, 71% of their mean size (0.12 eV without RPBE)", "signs": "agree"}, "rates": {"about": "By transition-state theory, at kT/h over the highest in free energy of the top and the two sides, with no tunnelling, diffusion or count of equivalent paths. Where two fragments meet, a constant is per site, and is to be multiplied by both coverages. The adsorbate's atoms vibrate harmonically on a rigid slab, with imaginary modes and those under 50 cm⁻¹ raised to that, which understates the entropy of what is loosely bound.", "°C": [200, 300, 400], "forward": {"rev-vdW-DF2_zero_point_change_to_the_top_eV": -0.12, "rev-vdW-DF2_prefactor_over_the_top_at_300_°C_per_s": "1.6e+13", "log10_rate_constant_per_s": {"rev-vdW-DF2": [1.9, 4.0, 5.4], "r²SCAN+rVV10": [1.4, 3.6, 5.1], "optB88-vdW": [1.9, 4.0, 5.4], "RPBE": [2.3, 4.3, 5.7], "range": [0.9, 0.7, 0.6], "range_without_RPBE": [0.5, 0.4, 0.3]}}, "backward": {"rev-vdW-DF2_zero_point_change_to_the_top_eV": -0.03, "rev-vdW-DF2_prefactor_over_the_top_at_300_°C_per_s": "1.8e+13", "log10_rate_constant_per_s": {"rev-vdW-DF2": [-1.3, 1.3, 3.1], "r²SCAN+rVV10": [-3.1, -0.2, 1.9], "optB88-vdW": [-1.5, 1.2, 3.0], "RPBE": [-0.4, 2.0, 3.7], "range": [2.7, 2.2, 1.8], "range_without_RPBE": [1.8, 1.5, 1.2]}}}, "in_rev-vdW-DF2": {"apart": {"CH2NH2*": "C to 1 Ni; N to 1 Ni", "CH2*": "C to 1 Ni and 1 Si", "NH2*": "N to 1 Ni and 1 Si"}, "along_the_path": {"before": {"eV_against_the_top_on_the_structures_mesh": -1.14, "parting_C1–N4_Å": 1.5, "bonded": "C to 1 Si; N to 1 Ni"}, "top": {"eV_against_the_top_on_the_structures_mesh": 0.0, "parting_C1–N4_Å": 2.14, "bonded": "C to 1 Ni and 1 Si; N to 1 Ni"}, "after": {"eV_against_the_top_on_the_structures_mesh": -0.98, "parting_C1–N4_Å": 3.24, "bonded": "C to 1 Ni and 1 Si; N to 2 Ni"}}, "at_the_top": {"bonds_to_the_slab_Å": {"C1–Si(s)": [1.93], "C1–Ni(s)": [2.02], "N4–Ni(s)": [1.84]}, "own_bonds_Å": {"C1–H2": 1.09, "C1–H3": 1.09, "N4–H5": 1.02, "N4–H6": 1.02}, "bader_charge_e": -0.77, "bader_charges_e": {"C1": -0.67, "H2": 0.05, "H3": 0.05, "N4": -0.92, "H5": 0.36, "H6": 0.36}, "work_function_eV": {"clean": 4.95, "with_it": 4.3}, "d_band_centre_of_the_bonded_atoms_when_clean_eV": -1.33, "largest_move_of_a_slab_atom_Å": 0.18, "wavenumbers_cm-1": "273i 81 170 248 384 450 507 625 687 749 869 932 1321 1487 2994 3084 3388 3493", "structure_Å": "C1 0.00 0.00 1.22; H2 0.48 -0.83 1.75; H3 -0.85 0.43 1.75; N4 1.38 1.45 1.99; H5 0.71 1.96 2.56; H6 1.92 0.81 2.56; Si(s) -0.38 -0.41 -0.63; Ni(s) 1.19 1.25 0.17"}}, "run_times": ["a search for a fragment's poses with the learned potential PET-MAD (78 atoms): 141 s on 16 vCPUs (Intel Xeon).", "a search for a step's saddles with the learned potential PET-MAD (78 atoms): 633 s on 16 vCPUs (AMD EPYC).", "rev-vdW-DF2 search for a saddle and its ends in our DFT code, with the learned potential PET-MAD choosing the steps, 2 runs (78 atoms): 555 to 888 s each on 16 vCPUs (AMD EPYC, Intel Xeon).", "rev-vdW-DF2 relaxation of a slab in our DFT code (72 atoms): 23 s on 16 vCPUs (AMD EPYC).", "rev-vdW-DF2 single point on a slab in our DFT code, with a search for lower electronic states, 3 runs (72 to 78 atoms): 21 to 560 s each on 16 vCPUs (AMD EPYC, Intel Xeon).", "r²SCAN+rVV10 single point on a slab in our DFT code, with a search for lower electronic states, 2 runs (72 to 78 atoms): 89 to 416 s each on 16 vCPUs (AMD EPYC, Intel Xeon).", "optB88-vdW single point on a slab in our DFT code, with a search for lower electronic states, 2 runs (72 to 78 atoms): 32 to 125 s each on 16 vCPUs (AMD EPYC, Intel Xeon).", "RPBE single point on a slab in our DFT code, with a search for lower electronic states, 2 runs (72 to 78 atoms): 26 to 103 s each on 16 vCPUs (AMD EPYC, Intel Xeon).", "searches for saddles and their ends with a learned potential, and not DFT (78 atoms): 22 s on one shared H100.", "rev-vdW-DF2 force constants of an adsorbate by finite differences in our DFT code (78 atoms): 1,006 s on 16 vCPUs (Intel Xeon)."]}